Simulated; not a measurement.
{"series": "on several surfaces: FeCp₂ binds at X–H and loses Cp as CpH", "what_changes": "the surface", "about": "These values are gathered from the members' own records, and the series may have further members that aren't given here. A pair of members is compared in the methods that have both. The methods disagree on it if two put it in opposite orders, each by more than any stated margin, and it's otherwise too close to tell if one is within that margin. Signs are counted likewise. A percentage is null where the mean size is within the margin. Agreement between methods doesn't show that they're right.", "quantities": [{"quantity": "the barrier from the lowest earlier minimum on the surface to the saddle, in eV"}, {"quantity": "the largest rise on the whole way from the reactants to the products, any desorption included, in eV"}, {"quantity": "the saddle's energy from the gas, in eV"}, {"quantity": "the adsorption energy, in eV", "methods_and_checks": [{"for": ["Si(100)-(2×1), with one H on each dimer atom"], "about": "Plane-wave PAW DFT on slabs in the DFT code, with no zero-point terms. A learned potential proposed the structures, r²SCAN+rVV10 converged them, and any other method is a single point on those. This sort of step hasn't been checked against measurements. Where 17 of our saddles' energies from the gas were set against experiments, mostly for small molecules on silicon and metals, r²SCAN+rVV10 was off by 0.38 eV on average (70% of their mean size), and too low in 16. On the same structures the error was 0.30 eV (55%) in rev-vdW-DF2, 0.28 eV (51%) in RPBE. RPBE has no dispersion term, so can put a state that dispersion binds, as it does a large adsorbed molecule, far too high. The methods' agreement is therefore also counted without it. A value “on a cluster” is a hybrid's on the slab, corrected to the named method on a cluster that is cut from it, and so isn't independent of that hybrid's."}, {"for": ["hydroxylated monoclinic HfO₂(-111), with 2.3 terminal OH and 2.3 bridging OH per nm²", "hydroxylated α-Al₂O₃(0001), with 15.3 bridging OH per nm²", "α-cristobalite SiO₂(101) with 4.9 single silanols per nm²", "β-Si₃N₄(0001) with 6.0 NH₂ and 6.0 NH per nm²"], "about": "Plane-wave PAW DFT on slabs in the DFT code, with no zero-point terms. A learned potential proposed the structures, r²SCAN+rVV10 converged them, and any other method is a single point on those. This sort of step missed our check against measurements. Against 4 measured apparent activation energies, of silanes with silica's OH and of water with Al–CH₃, with zero-point terms added, r²SCAN+rVV10 was off by 0.27 eV on average (31% of their mean size), and too low in 2. On the same structures the error was 0.26 eV (30%) in HSE06-D3(BJ), 0.28 eV (33%) in rev-vdW-DF2, 0.48 eV (56%) in RPBE. Of 5 differences over 0.3 eV between those cases, r²SCAN+rVV10 had the right sign in 3, and was off by 0.45 eV (55%) on average. One reference was measured in supercritical CO₂, and one is our slope through two measured rates. No barrier of a metal precursor, or on a nitride, was checked. As a rough test of energies, one molecule's ligand exchanges in r²SCAN+rVV10 released this share of a whole cycle's measured heat, which includes the film's condensation: 72% for Al₂O₃. RPBE has no dispersion term, so can put a state that dispersion binds, as it does a large adsorbed molecule, far too high. The methods' agreement is therefore also counted without it."}], "members": [{"member": "Si(100)-(2×1), with one H on each dimer atom", "note": "Its own record lists a doubt.", "r²SCAN+rVV10": -0.52, "HSE06-D3(BJ)": -0.61, "rev-vdW-DF2": -0.5, "RPBE": 0.31, "ωB97M-V on a cluster": -0.59}, {"member": "hydroxylated monoclinic HfO₂(-111), with 2.3 terminal OH and 2.3 bridging OH per nm²", "note": "Its own record lists a doubt.", "r²SCAN+rVV10": -0.86, "HSE06-D3(BJ)": -0.93, "rev-vdW-DF2": -0.67, "RPBE": 0.32, "ωB97M-V": -0.89}, {"member": "hydroxylated α-Al₂O₃(0001), with 15.3 bridging OH per nm²", "note": "Its own record lists a doubt.", "r²SCAN+rVV10": -0.77, "HSE06-D3(BJ)": -0.84, "rev-vdW-DF2": -0.65, "RPBE": 0.21, "ωB97M-V": -0.82}, {"member": "α-cristobalite SiO₂(101) with 4.9 single silanols per nm²", "note": "Its own record lists a doubt.", "r²SCAN+rVV10": -0.74, "HSE06-D3(BJ)": -0.78, "rev-vdW-DF2": -0.62, "RPBE": 0.22, "ωB97M-V": -0.77}, {"member": "β-Si₃N₄(0001) with 6.0 NH₂ and 6.0 NH per nm²", "note": "Its own record lists a doubt.", "r²SCAN+rVV10": -0.54, "HSE06-D3(BJ)": -0.57, "rev-vdW-DF2": -0.46, "RPBE": 0.24, "ωB97M-V": -0.57}], "agreement": {"margin": 0.03, "all methods but RPBE and ωB97M-V on a cluster": {"on_each_member's_sign": {"agree": 5, "disagree": 0}, "on_each_pair's_order": {"agree": 7, "disagree": 0, "too_close_to_tell": 3}}, "all methods": {"on_each_member's_sign": {"agree": 0, "disagree": 5}, "on_each_pair's_order": {"agree": 2, "disagree": 4, "too_close_to_tell": 4}}, "HSE06-D3(BJ) against r²SCAN+rVV10": {"on_each_member's_sign": {"agree": 5, "disagree": 0}, "on_each_pair's_order": {"agree": 8, "disagree": 0, "too_close_to_tell": 2}, "mean_difference": -0.06, "mean_absolute_difference_as_percent_of_the_mean_size": 8.7, "mean_absolute_difference_in_changes_between_members_as_percent_of_their_mean_size": 16.5}, "rev-vdW-DF2 against r²SCAN+rVV10": {"on_each_member's_sign": {"agree": 5, "disagree": 0}, "on_each_pair's_order": {"agree": 7, "disagree": 0, "too_close_to_tell": 3}, "mean_difference": 0.106, "mean_absolute_difference_as_percent_of_the_mean_size": 15.5, "mean_absolute_difference_in_changes_between_members_as_percent_of_their_mean_size": 41.8}, "ωB97M-V against r²SCAN+rVV10": {"on_each_member's_sign": {"agree": 4, "disagree": 0}, "on_each_pair's_order": {"agree": 5, "disagree": 0, "too_close_to_tell": 1}, "mean_difference": -0.035, "mean_absolute_difference_as_percent_of_the_mean_size": 4.8, "mean_absolute_difference_in_changes_between_members_as_percent_of_their_mean_size": 6.1}, "RPBE against r²SCAN+rVV10": {"on_each_member's_sign": {"agree": 0, "disagree": 5}, "on_each_pair's_order": {"agree": 2, "disagree": 3, "too_close_to_tell": 5}, "mean_difference": 0.946, "mean_absolute_difference_as_percent_of_the_mean_size": 137.9, "mean_absolute_difference_in_changes_between_members_as_percent_of_their_mean_size": 104.4}}}, {"quantity": "the reaction energy, in eV", "methods_and_checks": [{"for": ["Si(100)-(2×1), with one H on each dimer atom"], "about": "Plane-wave PAW DFT on slabs in the DFT code, with no zero-point terms. A learned potential proposed the structures, r²SCAN+rVV10 converged them, and any other method is a single point on those. This sort of step hasn't been checked against measurements. Where 17 of our saddles' energies from the gas were set against experiments, mostly for small molecules on silicon and metals, r²SCAN+rVV10 was off by 0.38 eV on average (70% of their mean size), and too low in 16. On the same structures the error was 0.30 eV (55%) in rev-vdW-DF2, 0.28 eV (51%) in RPBE. RPBE has no dispersion term, so can put a state that dispersion binds, as it does a large adsorbed molecule, far too high. The methods' agreement is therefore also counted without it. A value “on a cluster” is a hybrid's on the slab, corrected to the named method on a cluster that is cut from it, and so isn't independent of that hybrid's."}, {"for": ["hydroxylated monoclinic HfO₂(-111), with 2.3 terminal OH and 2.3 bridging OH per nm²", "hydroxylated α-Al₂O₃(0001), with 15.3 bridging OH per nm²", "α-cristobalite SiO₂(101) with 4.9 single silanols per nm²", "β-Si₃N₄(0001) with 6.0 NH₂ and 6.0 NH per nm²"], "about": "Plane-wave PAW DFT on slabs in the DFT code, with no zero-point terms. A learned potential proposed the structures, r²SCAN+rVV10 converged them, and any other method is a single point on those. This sort of step missed our check against measurements. Against 4 measured apparent activation energies, of silanes with silica's OH and of water with Al–CH₃, with zero-point terms added, r²SCAN+rVV10 was off by 0.27 eV on average (31% of their mean size), and too low in 2. On the same structures the error was 0.26 eV (30%) in HSE06-D3(BJ), 0.28 eV (33%) in rev-vdW-DF2, 0.48 eV (56%) in RPBE. Of 5 differences over 0.3 eV between those cases, r²SCAN+rVV10 had the right sign in 3, and was off by 0.45 eV (55%) on average. One reference was measured in supercritical CO₂, and one is our slope through two measured rates. No barrier of a metal precursor, or on a nitride, was checked. As a rough test of energies, one molecule's ligand exchanges in r²SCAN+rVV10 released this share of a whole cycle's measured heat, which includes the film's condensation: 72% for Al₂O₃. RPBE has no dispersion term, so can put a state that dispersion binds, as it does a large adsorbed molecule, far too high. The methods' agreement is therefore also counted without it."}], "members": [{"member": "Si(100)-(2×1), with one H on each dimer atom", "note": "Its own record lists a doubt.", "r²SCAN+rVV10": 1.68, "HSE06-D3(BJ)": 1.37, "rev-vdW-DF2": 1.91, "RPBE": 1.87}, {"member": "hydroxylated monoclinic HfO₂(-111), with 2.3 terminal OH and 2.3 bridging OH per nm²", "note": "Its own record lists a doubt. In HSE06-D3(BJ) and ωB97M-V another of its products lies lower.", "r²SCAN+rVV10": 0.68, "HSE06-D3(BJ)": 0.42, "rev-vdW-DF2": 1.23, "RPBE": 1.7, "ωB97M-V": 0.6}, {"member": "hydroxylated α-Al₂O₃(0001), with 15.3 bridging OH per nm²", "note": "Its own record lists a doubt. The program warned of one of its states in HSE06-D3(BJ) and ωB97M-V.", "r²SCAN+rVV10": 1.32, "HSE06-D3(BJ)": 0.84, "rev-vdW-DF2": 1.65, "RPBE": 1.97, "ωB97M-V": 0.98}, {"member": "α-cristobalite SiO₂(101) with 4.9 single silanols per nm²", "note": "Its own record lists a doubt.", "r²SCAN+rVV10": 1.11, "HSE06-D3(BJ)": 0.3, "rev-vdW-DF2": 1.98, "RPBE": 1.75, "ωB97M-V": 0.48}, {"member": "β-Si₃N₄(0001) with 6.0 NH₂ and 6.0 NH per nm²", "note": "Its own record lists a doubt. In RPBE another of its products lies lower.", "r²SCAN+rVV10": 1.46, "HSE06-D3(BJ)": 0.46, "rev-vdW-DF2": 2.36, "RPBE": 2.46, "ωB97M-V": 0.83}], "agreement": {"margin": 0.03, "all methods but RPBE": {"on_each_member's_sign": {"agree": 5, "disagree": 0}, "on_each_pair's_order": {"agree": 5, "disagree": 5}}, "all methods": {"on_each_member's_sign": {"agree": 5, "disagree": 0}, "on_each_pair's_order": {"agree": 4, "disagree": 6}}, "HSE06-D3(BJ) against r²SCAN+rVV10": {"on_each_member's_sign": {"agree": 5, "disagree": 0}, "on_each_pair's_order": {"agree": 8, "disagree": 2}, "mean_difference": -0.572, "mean_absolute_difference_as_percent_of_the_mean_size": 45.8, "mean_absolute_difference_in_changes_between_members_as_percent_of_their_mean_size": 84.3}, "rev-vdW-DF2 against r²SCAN+rVV10": {"on_each_member's_sign": {"agree": 5, "disagree": 0}, "on_each_pair's_order": {"agree": 7, "disagree": 3}, "mean_difference": 0.576, "mean_absolute_difference_as_percent_of_the_mean_size": 46.1, "mean_absolute_difference_in_changes_between_members_as_percent_of_their_mean_size": 80.0}, "ωB97M-V against r²SCAN+rVV10": {"on_each_member's_sign": {"agree": 4, "disagree": 0}, "on_each_pair's_order": {"agree": 4, "disagree": 2}, "mean_difference": -0.42, "mean_absolute_difference_as_percent_of_the_mean_size": 36.8, "mean_absolute_difference_in_changes_between_members_as_percent_of_their_mean_size": 76.1}, "RPBE against r²SCAN+rVV10": {"on_each_member's_sign": {"agree": 5, "disagree": 0}, "on_each_pair's_order": {"agree": 8, "disagree": 2}, "mean_difference": 0.7, "mean_absolute_difference_as_percent_of_the_mean_size": 56.0, "mean_absolute_difference_in_changes_between_members_as_percent_of_their_mean_size": 86.0}}}]}